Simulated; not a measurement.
{"formula": "CrMn3Rh12", "space_group": "P4/mmm", "property": "orbital make-up of the electronic states", "method": {"name": "r²SCAN, with Löwdin's projections of the states", "program": "our DFT code", "known_error": "In our tests on 61 crystals, our DFT code and VASP agreed within 0.05 eV on a centre and 1 point on a share nine times in ten, but another choice of orbitals often changes a share by 10 to 60% of itself, and typically moves a centre by 0.1 eV, or by 0.3 for an early metal's d and 0.7 for a metal's p."}, "notes": ["Our DFT code projects the states on free atoms' orbitals, made orthogonal by Löwdin's method, and our own script averages over energy, so counts and shares are approximate.", "A shell's centre is the mean energy of the middle 80% of its filled states, over all its element's atoms, and its marks are the means around their 10% and 90% points. Its count includes its share of the bonds, so a formally empty shell has one too.", "Energies are from the Fermi level, and states are counted down to −12 eV, or −17 for Cr 3d. A shell may have gaps between its marks, so its centre is a mean and needn't be a level. Weight in a distant band can pull a mark far out, and the centre too.", "Densities of states are of both spins, and are converged to about 5%, except beside narrow peaks and in dips. Those at the Fermi level are averaged over about 0.1 eV, so beside a steep edge they take in its tail.", "The rest of the states lies in shells that aren't named, such as most elements' outer s, or in no orbital, as between the atoms. Most metals' empty p shells aren't projected on, so their neighbours' counts and shares take in part of that weight.", "The remaining notes are on the crystal's structure and ground state.", "r²SCAN puts the magnetic metals Cr, Fe and Co too low in energy beside many of their compounds, so one that has been made can seem unstable, most of all where that element is among its competing phases.", "r²SCAN can give a metal moments that are too large, or that the real one lacks, and can choose the wrong order."], "caution": "The crystal's structure or ground state is in some doubt; see the notes after the results.", "structure": {"cell": {"a": 3.786, "c": 15.263}, "sites": [["Cr", "1a", 0, 0, 0], ["Mn", "1b", 0, 0, 0.5], ["Mn", "2g", 0, 0, 0.2502], ["Rh", "1c", 0.5, 0.5, 0], ["Rh", "1d", 0.5, 0.5, 0.5], ["Rh", "2h", 0.5, 0.5, 0.2489], ["Rh", "4i", 0, 0.5, 0.1218], ["Rh", "4i", 0, 0.5, 0.3747]], "relaxed_in": "r²SCAN", "starting_structure": "a calculated one from the Alexandria database"}, "values": {"filled_shells": {"Cr 3d": {"electrons_per_atom": 4.9, "centre_eV": -2.31, "lower_mark_eV": -4.9, "upper_mark_eV": -0.5}, "Mn 3d": {"electrons_per_atom": 5.5, "centre_eV": -2.75, "lower_mark_eV": -4.9, "upper_mark_eV": -0.7}, "Rh 4d": {"electrons_per_atom": 8.2, "centre_eV": -2.85, "lower_mark_eV": -5.1, "upper_mark_eV": -0.6}}, "states_at_the_fermi_level_per_eV_per_atom": 0.97, "mean_states_per_eV_per_atom_in_ranges_from_the_fermi_level": {"−1.5 to 0 eV": 1.42, "−0.3 to 0 eV": 1.13, "0 to 0.3 eV": 0.81, "0 to 1.5 eV": 0.81}, "shares_at_the_fermi_level_percent": {"Rh 4d": 76, "Mn 3d": 9, "Cr 3d": 6, "the rest": 9}, "states_at_the_fermi_level_per_eV_per_atom_of_its_element": {"Cr 3d": 0.91, "Mn 3d": 0.48, "Rh 4d": 0.99}}, "ground_state": {"method": "r²SCAN", "program": "our DFT code", "energy_above_hull_meV_per_atom": 8, "magnetic_order": "ferrimagnetic", "kind_of_order_is_decided_in_this_method": false}, "notes_on_the_results": {"notes": ["Within 1.5 eV of the Fermi level the density of states, per eV and atom and averaged over about 0.1 eV, is highest (1.81) at −1.10 eV. Within 1.5 eV of the Fermi level it is lowest (0.26) at the upper end of that range.", "The remaining notes are on the crystal's structure and ground state.", "The magnetic order is undecided, since the lowest states are too close to rank with confidence."]}, "run_times": {"this_property": ["Our DFT code, r²SCAN single point with density of states (16 atoms, 243 k-points, 1,445-point k-mesh for the density of states, spin-polarised): 1.7 min on 16 vCPUs (Intel Xeon)."]}}